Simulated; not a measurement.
{"formula": "LaNiPt2", "space_group": "R-3m", "property": "electric field gradients and quadrupole couplings", "method": {"name": "r²SCAN", "program": "our DFT code", "known_error": "These runs use our DFT code's usual PAW data, as the ground state did."}, "notes": ["The gradients are for atoms at rest. Vzz is the tensor's principal value of largest size. A coupling is the size of eQVzz/h, for the isotope's tabulated quadrupole moment Q (Stone, IAEA, INDC(NDS)-0833, 2021). A site's number counts its element's sites in the structure's order.", "Spin–orbit coupling is left out, which can move the gradients at and beside Pt. In our tests it moved some heavy elements' by next to nothing, and Bi's in Bi₂Se₃ by over half.", "We haven't compared a gradient at Pt with measurement, so the known error doesn't cover it.", "The gradients are those of the magnetic state, whose order, uneven filling of the orbitals or slight distortion can give a site a gradient or an asymmetry that the structure's symmetry forbids. Where it makes a site's atoms differ, the largest is given. An NQR line leaves out the hyperfine field of that order, which would split it.", "The remaining notes are on the crystal's structure and ground state.", "r²SCAN can give a metal moments that are too large, or that the real one lacks, and can choose the wrong order."], "caution": "Some of these results are doubtful; see the notes after them.", "values": {"sites": {"La1": {"Vzz_1e21_V_per_m2": 14.1, "asymmetry": 0.0, "isotope": "139La", "quadrupole_coupling_size_MHz": 70.0, "highest_NQR_line_MHz": 15.0}, "La2": {"Vzz_1e21_V_per_m2": -1.11, "asymmetry": 0.0, "isotope": "139La", "quadrupole_coupling_size_MHz": 5.55, "highest_NQR_line_MHz": 1.19}, "Ni1": {"Vzz_1e21_V_per_m2": -1.99, "asymmetry": 0.0, "isotope": "61Ni", "quadrupole_coupling_size_MHz": 7.8, "highest_NQR_line_MHz": 3.9}, "Ni2": {"Vzz_1e21_V_per_m2": 1.0, "asymmetry": 0.0, "isotope": "61Ni", "quadrupole_coupling_size_MHz": 3.92, "highest_NQR_line_MHz": 1.96}, "Pt": {"Vzz_1e21_V_per_m2": -26.5, "asymmetry": 0.15, "Vzz_axis": "at 47° to its shortest bond (to Ni)"}}}, "structure": {"cell": {"a": 5.45, "c": 25.197}, "sites": [["La", "3a", 0, 0, 0], ["La", "6c", 0, 0, 0.1403], ["Ni", "3b", 0, 0, 0.5], ["Ni", "6c", 0, 0, 0.3329], ["Pt", "18h", 0.1667, 0.8333, 0.2523]], "relaxed_in": "r²SCAN", "starting_structure": "a calculated one from the Open Quantum Materials Database"}, "ground_state": {"method": "r²SCAN", "program": "our DFT code", "energy_above_hull_meV_per_atom": 34, "magnetic_order": "ferromagnetic"}, "notes_on_the_results": {"notes": ["By Löwdin's projections in our DFT code, Pt's d orbitals hold 8.98 electrons, and dxy + dx²−y² − (dxz + dyz)/2 − dz² is +0.10, with z along the axis of Vzz. These counts move charge from anions to cations, so they compare only between sites with like neighbours, and to about 0.03 electron. A positive imbalance makes Vzz more positive, but uneven p orbitals, which aren't counted, often outweigh it.", "The gradient at Pt is what is left of large parts that cancel.", "The gradient at Ni1 and Ni2 is less sure than the known error says. In our repeats of gradients over 0.3 × 10²¹ V/m² that passed our other checks, our DFT code's and VASP's sizes differed by over a quarter at 17 of 48 sites of Ni, against 4% of the sites of most other elements.", "At La1, La2, Ni1 and Ni2, a coarser mesh of k-points may change the gradient by up to a quarter, or by 0.04 × 10²¹ V/m² where it is small."]}, "run_times": {"this_property": ["Our DFT code, r²SCAN single point with electric field gradients (12 atoms, 864 k-points, spin-polarised): 90 s on 16 vCPUs (Intel Xeon).", "Our DFT code, r²SCAN single point with electric field gradients on a coarser k-mesh as a check (12 atoms, 500 k-points, spin-polarised): 4.5 min on 4 vCPUs (Intel Xeon).", "Our DFT code, r²SCAN single point (12 atoms, 512 k-points, spin-polarised): 55 s on 16 vCPUs (AMD EPYC).", "Together these used 56 vCPU-minutes."]}}